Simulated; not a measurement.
{"series": "cyclo[CCCH2CH2CCCH2CH2]* → cyclo[CCCH2CH2CCCH2CH]* + H*, on the clean faces of conductors", "what_changes": "the face", "about": "These values are gathered from the members' own records, and the series may have further members that aren't given here. A pair of members is compared in the methods that have both. The methods disagree on it if two put it in opposite orders, each by more than any stated margin, and it's otherwise too close to tell if one is within that margin. Signs are counted likewise. A percentage is null where the mean size is within the margin. Agreement between methods doesn't show that they're right.", "quantities": [{"quantity": "the reaction's energy, in eV", "methods_and_checks": ["Plane-wave PAW DFT. rev-vdW-DF2 made the structures and vibrations, from starts that learned potentials proposed, and r²SCAN+rVV10, optB88-vdW and RPBE are single points on those structures. optB88-vdW is close kin to rev-vdW-DF2, so their agreement shows little, and RPBE has no dispersion, so it binds large fragments too weakly. A star marks what is adsorbed. Each fragment is alone in its cell on a clean face, where a film that grows is crowded and rough. Energies are electronic, with no zero-point energy unless they say so. Against 9 binding energies of H, O and small molecules on Ru, Rh and Ir, derived from measurements, the mean absolute error was 0.33 eV (29% of the mean size) in rev-vdW-DF2, 0.49 (43%) in r²SCAN+rVV10, 0.33 (29%) in optB88-vdW and 0.29 (25%) in RPBE. In rev-vdW-DF2, all of them were too strong. RPBE's error is mostly that of NH₃ and two alkanes, which it binds too weakly or not at all. In rev-vdW-DF2, 7 differences between them of over 0.2 eV (0.61 on average) were 25% off, and 100% had the right sign. So rev-vdW-DF2 missed our pass mark (0.2 eV and 25%, with differences under 50% off and 85% right in sign). Trends between faces are barely tested. No measured case had a halogen, a precursor or a large ligand, or was on Mo or a compound."], "members": [{"member": "Ir(100)", "rev-vdW-DF2": -0.18, "r²SCAN+rVV10": -0.3, "optB88-vdW": -0.1, "RPBE": -0.09}, {"member": "Ir(211)", "rev-vdW-DF2": -0.48, "r²SCAN+rVV10": -0.56, "optB88-vdW": -0.4, "RPBE": -0.39}], "agreement": {"margin": 0.05, "all methods but RPBE": {"on_each_member's_sign": {"agree": 2, "disagree": 0}, "on_each_pair's_order": {"agree": 1, "disagree": 0}}, "all methods": {"on_each_member's_sign": {"agree": 2, "disagree": 0}, "on_each_pair's_order": {"agree": 1, "disagree": 0}}, "r²SCAN+rVV10 against rev-vdW-DF2": {"on_each_member's_sign": {"agree": 2, "disagree": 0}, "on_each_pair's_order": {"agree": 1, "disagree": 0}, "mean_difference": -0.1, "mean_absolute_difference_as_percent_of_the_mean_size": 30.3, "mean_absolute_difference_in_changes_between_members_as_percent_of_their_mean_size": 13.3}, "optB88-vdW against rev-vdW-DF2": {"on_each_member's_sign": {"agree": 2, "disagree": 0}, "on_each_pair's_order": {"agree": 1, "disagree": 0}, "mean_difference": 0.08, "mean_absolute_difference_as_percent_of_the_mean_size": 24.2, "mean_absolute_difference_in_changes_between_members_as_percent_of_their_mean_size": 0.0}, "RPBE against rev-vdW-DF2": {"on_each_member's_sign": {"agree": 2, "disagree": 0}, "on_each_pair's_order": {"agree": 1, "disagree": 0}, "mean_difference": 0.09, "mean_absolute_difference_as_percent_of_the_mean_size": 27.3, "mean_absolute_difference_in_changes_between_members_as_percent_of_their_mean_size": 0.0}}}, {"quantity": "the barrier, as the rise from the reactants to the highest of them, the top and the products, in eV", "methods_and_checks": ["Plane-wave PAW DFT. rev-vdW-DF2 made the structures and vibrations, from starts that learned potentials proposed, and r²SCAN+rVV10, optB88-vdW and RPBE are single points on those structures. optB88-vdW is close kin to rev-vdW-DF2, so their agreement shows little, and RPBE has no dispersion, so it binds large fragments too weakly. A star marks what is adsorbed. Each fragment is alone in its cell on a clean face, where a film that grows is crowded and rough. Energies are electronic, with no zero-point energy unless they say so. Against 15 barriers of small molecules on Ru, Rh, Ir and NiAl, derived from measurements (three are those of functionals that match molecular beams, one of them RPBE), the mean absolute error was 0.41 eV (46% of the mean size) in rev-vdW-DF2, 0.50 (55%) in r²SCAN+rVV10, 0.35 (39%) in optB88-vdW and 0.16 (18%) in RPBE. On average rev-vdW-DF2 put the 7 from the gas 0.56 eV (77%) too low, the 5 splittings on the surface 0.29 eV (31%) too low and the 3 recombinations 0.28 eV (22%) too high. In rev-vdW-DF2, 29 differences between them of over 0.2 eV (0.87 on average) were 58% off, and 86% had the right sign. So rev-vdW-DF2 missed our pass mark (0.2 eV and 25%, with differences under 50% off and 85% right in sign). RPBE met it. Trends between faces are barely tested. No measured case had a halogen, a precursor or a large ligand, or was on Mo or a silicide."], "members": [{"member": "Ir(100)", "rev-vdW-DF2": 0.83, "r²SCAN+rVV10": 0.66, "optB88-vdW": 0.91, "RPBE": 0.88}, {"member": "Ir(211)", "rev-vdW-DF2": 0.57, "r²SCAN+rVV10": 0.55, "optB88-vdW": 0.66, "RPBE": 0.67}], "agreement": {"margin": 0.05, "all methods but RPBE": {"on_each_member's_sign": {"agree": 2, "disagree": 0}, "on_each_pair's_order": {"agree": 1, "disagree": 0}}, "all methods": {"on_each_member's_sign": {"agree": 2, "disagree": 0}, "on_each_pair's_order": {"agree": 1, "disagree": 0}}, "r²SCAN+rVV10 against rev-vdW-DF2": {"on_each_member's_sign": {"agree": 2, "disagree": 0}, "on_each_pair's_order": {"agree": 1, "disagree": 0}, "mean_difference": -0.095, "mean_absolute_difference_as_percent_of_the_mean_size": 13.6, "mean_absolute_difference_in_changes_between_members_as_percent_of_their_mean_size": 57.7}, "optB88-vdW against rev-vdW-DF2": {"on_each_member's_sign": {"agree": 2, "disagree": 0}, "on_each_pair's_order": {"agree": 1, "disagree": 0}, "mean_difference": 0.085, "mean_absolute_difference_as_percent_of_the_mean_size": 12.1, "mean_absolute_difference_in_changes_between_members_as_percent_of_their_mean_size": 3.8}, "RPBE against rev-vdW-DF2": {"on_each_member's_sign": {"agree": 2, "disagree": 0}, "on_each_pair's_order": {"agree": 1, "disagree": 0}, "mean_difference": 0.075, "mean_absolute_difference_as_percent_of_the_mean_size": 10.7, "mean_absolute_difference_in_changes_between_members_as_percent_of_their_mean_size": 19.2}}}]}